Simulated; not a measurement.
{"formula": "Cs3KTe4", "space_group": "Immm", "property": "band gap", "method": {"name": "HSE06, without phonons or spin–orbit coupling, but for the values that name the coupling", "program": "dft", "known_error": "In our tests on 150 semiconductors to which it gave 1 to 4 eV, HSE06 missed the measured gap by 0.3 eV on average, and was up to about 1 eV too narrow in ionic ones."}, "notes": ["HSE06's band edges were sought on its k-mesh, at points where the ground state's bands lie at or near their edges, and where its own levels pointed to a narrower gap. So a place that symmetry doesn't fix is usually taken from those bands, and is only rough.", "The change that spin–orbit coupling makes to the gap is from HSE06 made self-consistent with it.", "In our tests on 16 gaps under 4 eV, HSE06 with the coupling was 0.2 eV narrower than measured on average, and it can be 1 eV narrower in an ionic crystal.", "Coordinates of k are in the reciprocal axes of the conventional cell."], "structure": {"cell": {"a": 5.527, "b": 6.967, "c": 21.169}, "sites": [["Cs", "2a", 0, 0, 0], ["Cs", "4j", 0.5, 0, 0.2942], ["K", "2c", 0.5, 0.5, 0], ["Te", "8l", 0, 0.3013, 0.3758]], "relaxed_in": "r²SCAN+rVV10", "starting_structure": "a calculated one from the Alexandria database"}, "values": {"band_gap_eV": 1.18, "gap_type": "indirect", "valence_top_at": "Γ", "conduction_bottom_at": "near k = (0, 0.5, 0)", "least_direct_gap_eV": 1.41, "least_direct_gap_at": "near k = (0, 0.5, 0)", "band_gap_with_spin_orbit_eV": 1.07, "least_direct_gap_with_spin_orbit_eV": 1.35}, "ground_state": {"method": "r²SCAN+rVV10", "program": "dft", "energy_above_hull_meV_per_atom": 97, "band_gap_eV": 0.66, "band_gap_with_spin_orbit_eV": 0.56, "magnetic_order": "none"}, "run_times": {"this_property": ["HSE06 single point with band energies, 2 runs (8 atoms): 8 s (9 k-points, bands at 1 k-point) and 31 s (48 k-points, bands at 2 k-points) on 16 vCPUs.", "HSE06+SOC single point with band energies (8 atoms, 9 k-points, bands at 1 k-point): 71 s on 16 vCPUs (Intel Xeon).", "Together these used 29 vCPU-minutes."]}}